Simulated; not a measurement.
{"what": "Modifying a surface, as before an etch: added H, on bare Al(111)", "coverage": "1 H atom in the cell, which is 1.2 per nm², or 1/12 for each (1×1) cell of the unreconstructed face", "series": "The coverage changes, through 1, 3, 4, 6, 9, 12, 18 and 24 in the cell.", "method": "Plane-wave PAW DFT in our DFT code, with a smooth cutoff centred on 570 eV, a shifted 4×4 mesh, a dipole correction, and Gaussian smearing of 0.2 eV, extrapolated to zero. Slabs and gases were relaxed in r²SCAN+rVV10. RPBE and rev-vdW-DF2 are single points on the r²SCAN+rVV10 structures and lattice, and of those only rev-vdW-DF2 has dispersion. The cell keeps the untreated lattice, so a modified layer can be strained. Energies have no zero-point, thermal or spin–orbit terms, and none is a barrier. Each slab's energy had a search for lower electronic states, spin-polarised ones included. Each gas is the lowest of a few shapes, in each functional's own lowest spin, which needn't be the measured ground state.", "starting_surface": "Al₆₀, over 82.7 Å². The slab was cut from the bulk crystal, with 5 atomic layers. The lowest 2 are held at the bulk's places.", "search": "Basin hopping with short anneals, on the learned potentials PET-MAD-XS and PET-MAD-S (1.6), which have no spin, tried 7,498 structures, with the added atoms on the surface, in its bonds and beneath it. The lowest structures with other added elements were also tried here, first on a learned potential. The surface's own atoms could move, but none was added or lost. A structure didn't count if a molecule had come off (but for a hydride that hydrogen bonds hold), if two like added atoms had bonded, if one lay among the held atoms, or if it stood over 6 Å above the starting top. DFT calculated 4 of them and relaxed 4, with PET-MAD-S choosing the optimiser's steps. DFT ranked them without spin, apart from the few that had a search for lower states. The lowest in this cell needn't be the real surface's form, nor one that it can reach.", "known_errors": "This kind's check against measurements passed for structures, and missed for energies and levels. In r²SCAN+rVV10, 25 bond lengths of adatoms on metals, Si and Ge were off by a mean 1.3% (0.03 Å), and the commonest site was right in all 30 layers, though for I on Ni(100) the lowest structure was a rebuilt one, and not the measured overlayer. It overbound H, O, Cl and I on metals by a mean 12% of the bond to the free atom (0.41 eV in 14 cases, against a mark of 8%), and by 28% in the four with a halogen. On those 14, rev-vdW-DF2 erred by 12% and RPBE by 5%. They take the lowest calculated coverage, which can be below the measured one. In r²SCAN+rVV10, eight changes of a work function, ionisation energy or electron affinity were off by a mean 38% (0.51 eV, against a mark of 25%), and 11 of 12 measured signs were right. The largest error was 87% (2.6 eV), for O on diamond, where the search found a rebuilt layer that the real surface needn't have. Against nine measured enthalpies of reactions among main-group gases, the bare electronic energies were off by a mean 2% (0.16 eV) in r²SCAN+rVV10, 8% in RPBE, 5% in rev-vdW-DF2 and 2% in HSE06. Against four of tungsten's fluorides, which also lack spin–orbit coupling, r²SCAN+rVV10 overbound by a mean 7% (0.9 eV). Removal energies haven't been checked against measurements, and aren't etch rates. They can jump by several eV between coverages, with how well the hole heals. Of about 1,600 whose remaining atoms another calculation also reached, a fifth were over 10% lower with the rest in its lowest known form. RPBE's removal energies can be far below the others'. In one test each on Si, TiN and HfO₂, relaxing the slabs in RPBE at its own volume raised them by 1, 5 and 19% (up to 0.65 eV), which closed under a fifth of that difference. A second search, twice as hard and from another seed, ended over 0.05 eV a cell above or below the first in 3 of 78 plain overlayers, and in 33 of 76 rebuilt layers. Those 33 differed by a median 3% of the mean reaction energy (0.04 eV), and four by over 10%. On the same structures and one k-point, VASP differed from our DFT code by a mean 0.7% in both 173 reaction energies (0.01 eV) and 100 removal energies (0.03 eV).", "lowest_structure_in_r²SCAN+rVV10": "The added atoms lie on the surface, and break none of its back bonds.", "reaction_energies_eV (negative is downhill)": [{"reaction": "1/2 H₂(g) → H(surface)", "mean_from_the_starting_surface": {"r²SCAN+rVV10": 0.19, "RPBE": 0.36, "rev-vdW-DF2": 0.24}, "methods_on_its_sign": "they agree"}, {"reaction": "H(g) → H(surface)", "mean_from_the_starting_surface": {"r²SCAN+rVV10": -2.15, "RPBE": -1.93, "rev-vdW-DF2": -2.19}, "methods_on_its_sign": "they agree"}], "taking_off_an_atom": {"about": "The energy to take one atom of the surface into the gas, alone or with ligands from within 5 Å. PET-MAD-S ranked up to 12 unlike atoms that have enough within that reach, mostly with only their own and the nearest others, and DFT relaxed what the easiest of those left behind. That had no further search, so each value is an upper bound on its reaction's energy in this cell. A lone atom was taken from a modified site. Bonds and moves are net changes, since a like atom can drop into the hole. Only these products were tried.", "from_this_surface": [{"leaves_as": "Al(g)", "its_unpaired_electrons_in_r²SCAN+rVV10": 1, "energy_eV": {"r²SCAN+rVV10": 4.11, "RPBE": 3.44, "rev-vdW-DF2": 3.57}, "methods_on_the_sign": "they agree", "bonds_cut": {"Al–Al": 9, "Al–H": 1}, "atoms_tried": 1, "largest_move_of_the_rest_Å": 0.3}], "from_the_starting_surface": [{"leaves_as": "Al(g)", "its_unpaired_electrons_in_r²SCAN+rVV10": 1, "energy_eV": {"r²SCAN+rVV10": 4.39, "RPBE": 3.73, "rev-vdW-DF2": 3.83}, "methods_on_the_sign": "they agree", "bonds_cut": {"Al–Al": 9}, "atoms_tried": 1, "largest_move_of_the_rest_Å": 0.04}]}, "the_modified_layer": {"about": "All in r²SCAN+rVV10, as means over each group. For the surface's own atoms, two numbers are the values before and after the modification. Bonds are judged by distance. A back bond joins two of the starting surface's atoms, other than H and terminal groups, and counts as broken once it's 25% longer or another atom has gone into it. ICOHP (more negative for a stronger covalent bond, and not a bond energy) and the bond order ICOBI come from our DFT code's own, still provisional projection, and compare only between bonds of the same elements. Bader's charges are left out where their basins are in doubt. Löwdin's depend on the projection, and show only trends.", "added_atoms": [{"atoms": "1 H, bonded to 3 Al, in an fcc hollow", "height_over_those_Å": 0.86, "Bader_charge_e": -1.0, "Löwdin_charge_e": -0.11, "H–Al": {"length_Å": 1.904, "ICOHP_eV": -2.0, "ICOBI": 0.26}}], "lowest_and_highest_added_atom_over_the_starting_top_Å": [0.85, 0.85], "mean_distance_to_the_nearest_like_added_atom_Å": {"H": 9.77}, "the_surface's_atoms": [{"atoms": "3 Al, bonded to 1 H of the added atoms", "rise_Å": -0.01, "Bader_charge_e": [0.01, 0.35], "change_of_Löwdin_charge_e": 0.07, "back_bonds_an_atom": {"before": 9.0, "kept": 9.0}, "kept_back_bonds": {"to": "Al", "length_Å": [2.833, 2.845], "ICOHP_eV": [-1.97, -1.8], "ICOBI": [0.305, 0.274]}}], "broken_back_bonds_in_the_cell": 0}, "levels_eV": {"work_function_before_and_after": {"r²SCAN+rVV10": [4.19, 4.15], "RPBE": [4.02, 3.98], "rev-vdW-DF2": [4.24, 4.21]}, "its_change": {"r²SCAN+rVV10": -0.04, "RPBE": -0.04, "rev-vdW-DF2": -0.03}}, "other_structures": {"others_that_r²SCAN+rVV10_relaxed_to_within_0.01_to_0.2_eV_a_cell": 1, "some_with_other_sites_or_bonds (which needn't be the next lowest)": [{"r²SCAN+rVV10_energy_above_this_one_eV_a_cell": 0.11, "added_atoms": "1 H bonded to 1 Al. Broken bonds of the surface's own: 0."}, {"r²SCAN+rVV10_energy_above_this_one_eV_a_cell": 0.51, "added_atoms": "1 H bonded to 4 Al, with at least one of those over 0.6 Å above it. Broken bonds of the surface's own: 0."}]}, "structure": {"about": "Relaxed in r²SCAN+rVV10, in Cartesian Å, and without its 36 deepest atoms.", "cell": [[9.77, 0.0, 0.0], [-4.885, 8.461, 0.0], [0.0, 0.0, 29.0]], "added": ["H 4.86 2.80 12.14"], "others": ["Al -3.28 8.43 11.29", "Al -0.83 7.02 11.29", "Al 6.50 5.63 11.29", "Al 4.06 7.06 11.29", "Al -0.80 4.22 11.29", "Al -0.80 1.40 11.29", "Al 1.61 5.65 11.29", "Al 1.62 8.46 11.29", "Al 1.63 2.81 11.29", "Al 6.58 2.81 11.29", "Al 4.03 4.28 11.28", "Al 4.03 1.34 11.28", "Al 5.69 4.21 8.97", "Al 5.69 1.41 8.97", "Al 3.26 2.81 8.97", "Al -1.63 5.62 8.94", "Al 5.69 7.04 8.94", "Al 8.14 0.00 8.94", "Al 0.80 7.05 8.94", "Al 0.82 4.23 8.94", "Al 0.82 1.40 8.94", "Al 3.24 5.65 8.93", "Al -1.61 2.81 8.93", "Al -1.64 8.43 8.93"]}, "run_times": ["r²SCAN+rVV10 relaxation of the starting surface in our DFT code, with other functionals' single points (60 atoms): 284 s on 16 vCPUs (AMD EPYC).", "r²SCAN+rVV10 relaxations of a gas in our DFT code, with other functionals' single points, 3 runs (1 to 2 atoms): 29 to 1,029 s each on 8 vCPUs (AMD EPYC).", "relaxations with the treatment undone, on the learned potential PET-MAD-S (1.6): 20 s on 32 vCPUs (Intel Xeon 6975P-C).", "r²SCAN+rVV10 relaxations of the surfaces that products leave behind, in our DFT code, with other functionals' single points, 2 runs (59 to 60 atoms): 225 to 395 s each on 32 vCPUs (Intel Xeon).", "basin hopping on the learned potentials PET-MAD-XS and PET-MAD-S (1.6), 2 runs (61 atoms): 515 to 577 s each on 16 vCPUs (AMD EPYC).", "r²SCAN+rVV10 relaxations of a coverage's candidates in our DFT code, with other functionals' single points (61 atoms): 1,028 s on 32 vCPUs (AMD EPYC 9755).", "relaxations with a learned potential, and not DFT (61 atoms): 1 s on one shared H100."]}